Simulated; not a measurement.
{"formula": "La8CoMn7O24", "space_group": "Pm-3m", "property": "band gap", "method": {"name": "HSE06, without phonons or spin–orbit coupling", "program": "dft", "known_error": "In our tests HSE06 and r²SCAN disagreed on which magnets are half-metals, as on Co₂MnSi and Co₂FeSi, and we have no test of one spin's gap against measurement."}, "notes": ["HSE06 exaggerates a metal's splitting of the spins, and can make a half-metal of one that really has no such gap, or no moments.", "The calculation keeps the crystal's symmetry, so it could miss a gap that needs orbitals or charges to order, or atoms to pair.", "The remaining notes are on the crystal's structure and ground state.", "r²SCAN+U can choose the wrong magnetic order, or give one to a crystal that really has none."], "caution": "The crystal's structure or ground state is in some doubt; see the notes after the results.", "values": {"band_gap_eV": 0.0, "gap_of_one_spin_eV": 3.91, "sizes_of_the_largest_moments_within_atomic_spheres_μB": {"Mn": 3.48, "Co": 0.53}}, "structure": {"cell": {"a": 7.779}, "sites": [["La", "8g", 0.2468, 0.2468, 0.2468], ["Co", "1a", 0, 0, 0], ["Mn", "1b", 0.5, 0.5, 0.5], ["Mn", "3c", 0, 0.5, 0.5], ["Mn", "3d", 0.5, 0, 0], ["O", "6e", 0.2476, 0, 0], ["O", "6f", 0.2489, 0.5, 0.5], ["O", "12h", 0.25, 0.5, 0]], "relaxed_in": "r²SCAN+U (U = 2.3 eV on Co and 1.7 eV on Mn)", "starting_structure": "a calculated one from the Open Quantum Materials Database"}, "ground_state": {"method": "r²SCAN+U", "program": "dft", "energy_above_hull_meV_per_atom": 55, "band_gap_eV": 0.0, "magnetic_order": "ferromagnetic", "kind_of_order_is_decided_in_this_method": false}, "notes_on_the_results": {"notes": ["It is a half-metal in HSE06: the minority spin has a gap of 3.91 eV, with the Fermi level about 2.4 eV above the gap's lower edge.", "In r²SCAN+U it is a half-metal too.", "The remaining notes are on the crystal's structure and ground state.", "The Co and Mn ions lie on a symmetry axis and, by a rough count from the net moment, may have their d level partly filled, and no run started from a Jahn–Teller distortion that alternates from ion to ion. So r²SCAN+U could have missed a gap that needs such a distortion, or an order of the orbitals or charges.", "The crystal comes out as a metal with its U, which suits insulators: a U favours moments, and an order of charges or orbitals that would open a gap can be missed."]}, "run_times": {"this_property": ["HSE06 single point with band energies, 2 runs (40 atoms, 32 k-points, bands at 3 k-points, spin-polarised): 2.2 to 2.3 min each on 32 vCPUs (Intel Xeon).", "PBEsol+U single point, 3 runs (40 atoms, 2×2×2 k-mesh, spin-polarised): 58 s to 3.2 min each on 4 vCPUs (Intel Xeon), summing to 5.3 min.", "PBEsol+U single point, 3 runs (40 atoms, 2×2×2 k-mesh, spin-polarised): 48 s to 3.3 min each on 16 vCPUs (Intel Xeon), summing to 5.7 min.", "PBEsol+U search for the lowest filling of the orbitals (40 atoms, 2×2×2 k-mesh, spin-polarised, light settings): 25 min on 16 vCPUs (Intel Xeon).", "Together these used 11 vCPU-hours."]}}